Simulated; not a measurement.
{"formula": "LiInMo3O8", "space_group": "P3m1", "property": "point defect", "of": {"defect": "Re on Mo's site"}, "method": {"name": "HSE06 supercell at one k-point, with the atoms held where r²SCAN left them after a search in PBEsol, and corrected for its size", "program": "VASP 6.6.1, with our DFT code for the band gap and the permittivities, and pydefect 0.10.1 for the correction"}, "notes": ["Charges from +3 to −1 were calculated, in a supercell of 78 atoms whose images lie 9.9 Å apart. There, at one mean-value k-point, away from Γ, VASP relaxed 17 defect structures with PBEsol, and then, with r²SCAN, the best at each charge that the defect held. A relaxation stops, often at its first step in the second functional, once it is predicted to gain under 4 meV more in the first or 8 meV in the second, and that gain is counted. One that runs out of steps may have up to 50 meV left. The size correction (after Kumagai and Oba) uses a static permittivity of 8.5 to 16.1 by axis.", "Where Re has a partly filled d or f shell, its levels are less sure, since its structures and spins come from semilocal functionals, and a hybrid too can misplace such a shell.", "Each charge's spin was chosen at a k-point that splits degenerate levels, and in PBEsol unless another came close there, so a higher one may be the true one. Only the nearest neighbours are listed, so longer bonds may be left out.", "In such a compound of Mo, HSE06's gap may be too wide as well as too narrow, and the levels' depths err with it.", "Spin–orbit coupling is left out, though it is strong in the 5d shell of Re, so any level or spin that involves that shell is less sure.", "The remaining notes are on the crystal's structure and ground state.", "The gap in r²SCAN is typically 20 to 30% too narrow, by our tests."], "caution": "Some of these results are doubtful; see the notes after them.", "structure": {"cell": {"a": 5.737, "c": 5.02}, "sites": [["Li", "1a", 0, 0, 0], ["In", "1b", "1/3", "2/3", 0.0331], ["Mo", "3d", 0.813, 0.187, 0.555], ["O", "1a", 0, 0, 0.3604], ["O", "1c", "2/3", "1/3", 0.8352], ["O", "3d", 0.1587, 0.8413, 0.7795], ["O", "3d", 0.5007, 0.4993, 0.3174]], "relaxed_in": "r²SCAN", "starting_structure": "a calculated one from the Materials Project"}, "values": {"host_band_gap_eV": 2.68, "stable_charges": [1, 0], "further_charges_may_be_stable": true, "transition_levels": [{"charges": "+1/0", "above_valence_band_eV": 1.34, "below_conduction_band_eV": 1.34}]}, "ground_state": {"method": "r²SCAN", "program": "our DFT code", "energy_above_hull_meV_per_atom": 0, "magnetic_order": "none"}, "notes_on_the_results": {"notes": ["VASP then ran HSE06 on three of the defect's structures and on the perfect cell, with the atoms held. Those are the states that were stable in r²SCAN or might become so, with any other spin that lay lowest in PBEsol but that neither of the two could hold, and the hybrid hasn't tested any other charge. The valence-band top is the perfect cell's highest level, moved by r²SCAN's step from its k-point to the true top, and the gap of 2.7 eV is HSE06's by our DFT code.", "The study in r²SCAN has these doubts. At a charge of −1, but for the move of the conduction-band bottom to HSE06's, electrons are bound hardly more deeply than in the perfect crystal, if at all, and may lie on the host. So that charge isn't counted. Whether a charge more negative than 0 is stable isn't known, since that turns on an energy that this method can't give. The hybrid ran only on its structures, so a level beside a charge of −1 isn't settled here either.", "As the Fermi level rises through the gap, the defect's charge goes from +1 to 0. (+1/0) lies 1.34 eV above the valence-band top and 1.34 eV below the conduction-band bottom. No negative state was found to be stable in the gap (though the crossing (0/−1) lies only 0.26 eV inside the conduction band).", "Counting from the valence-band top, the study from r²SCAN's energies, in the same gap, has (+1/0) at 1.51 eV; (0/−1) at 2.59 eV. Not all of that study's levels are settled.", "At a charge of +1, it has 6 O at 1.96 to 2.06 Å, where Mo had 6 O at 1.96 to 2.10 Å. At a charge of 0, with one unpaired electron and 73% of the atoms' spin on one Re, it has 6 O at 2.02 to 2.06 Å, where Mo had 6 O at 1.96 to 2.10 Å.", "At a charge of −1, HSE06 leaves a force of 0.8 eV/Å, net of any in the perfect cell, on an atom of a localised state that misses being stable by 0.26 eV, so that state might gain up to some tenths of an eV by relaxing."], "on_the_method": {"known_error": "Twenty donors' levels were 0.13 eV from measured ones on average, but the eight deeper than 0.1 eV were 0.3 off and the worst 1.2."}}, "run_times": {"this_property": ["Our DFT code, r²SCAN single point (13 atoms, 80 k-points): 7 s on 4 vCPUs (Intel Xeon).", "Our DFT code, HSE06 single point with band energies (13 atoms, 80 k-points, bands at 2 k-points): 38 s on 16 vCPUs (Intel Xeon).", "Our DFT code, r²SCAN single point with band energies (13 atoms, 150 k-points, bands at 4 k-points): 11 s on 4 vCPUs (Intel Xeon).", "Our DFT code, r²SCAN DFPT Γ-point phonons, permittivity and Born charges with their ground state (13 atoms, 150 k-points, further k-points of its own for the field's response): 49 s on 16 vCPUs (Intel Xeon).", "pydefect, finite-size charge corrections, 19 runs: 2 to 3 s each on 4 vCPUs (AMD EPYC), summing to 47 s.", "Its runs, timed or not, include those on the perfect crystal, and the semilocal search for the defect's structures."]}}